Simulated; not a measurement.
{"formula": "KCu3S2", "space_group": "C2/m", "property": "relaxed structure and ground state", "method": {"name": "HSEsol", "program": "dft", "in_general": "The crystal is relaxed with density functional theory in a plane-wave PAW code, using HSEsol, a hybrid of PBEsol with a quarter of exact exchange at short range, with spin. DFT starts from a learned potential's guess (PET-MAD or PET-OMat) where that lies near the starting structure, and from the starting structure too where the guess goes far. A few collinear magnetic orders are tried wherever a moment survives, and the relaxation keeps the starting symmetry unless such an order lowers it. All this is at 0 K, for perfectly ordered crystals, without zero-point energy, spin–orbit coupling, a Hubbard U or long-range dispersion forces. Here r²SCAN relaxes each crystal first and searches its magnetic orders. HSEsol then relaxes it again on a coarser k-mesh, and its energy is corrected to the usual mesh by the change that r²SCAN shows between the two. In HSE06, where we tested it, that leaves an error of about 2 meV per atom in an insulator, and up to 20 in a metal. Where both functionals give a crystal no moments and a gap of over 0.15 eV, and r²SCAN shows that the coarser mesh displaces its structure, that is corrected in the same way.", "caveats": ["HSEsol keeps HSE06's screening length, which HSE06's authors chose partly by its agreement with 13 solids' measured band gaps, and this crystal may have been among them."]}, "values": {"volume_Å3_per_atom": 17.51, "density_g_per_cm3": 4.64, "formation_energy_eV_per_atom": -0.624, "band_gap_eV": 1.5, "least_direct_gap_eV": 1.56, "magnetic_order": "none"}, "structure": {"cell": {"a": 14.566, "b": 3.869, "c": 8.131, "beta": 113.5}, "sites": [["K", "4i", 0.1347, 0, 0.0462], ["Cu", "4i", 0.0609, 0, 0.4035], ["Cu", "4i", 0.3124, 0, 0.5735], ["Cu", "4i", 0.4045, 0, 0.3587], ["S", "4i", 0.1944, 0, 0.6826], ["S", "4i", 0.4801, 0, 0.7614]], "relaxed_in": "HSEsol", "starting_structure": "a measured one from the Crystallography Open Database", "before_relaxation": {"space_group": "C2/m", "cell": {"a": 14.773, "b": 3.946, "c": 8.182, "beta": 113.5}, "sites": [["K", "4i", 0.1346, 0, 0.0433], ["Cu", "4i", 0.0606, 0, 0.4021], ["Cu", "4i", 0.3116, 0, 0.5735], ["Cu", "4i", 0.4036, 0, 0.3564], ["S", "4i", 0.1953, 0, 0.6847], ["S", "4i", 0.4796, 0, 0.7605]]}}, "measured": ["Measured at an unlisted temperature: a = 14.773 Å, b = 3.946 Å, c = 8.182 Å and β = 113.50° (Zeitschrift für Naturforschung B 32, 11, 1977; COD 7221193). The relaxed volume is 3.9% smaller. In the measured cell, the relaxed fractional coordinates put every atom within 0.03 Å of its measured place."], "notes_on_the_results": {"notes": ["Relaxed KCu₃S₂: space group C2/m, 12 atoms in the primitive cell, 17.51 Å³ per atom, 4.64 g/cm³", "Neighbours: K has 7 S at 3.16 to 3.40 Å. Cu1 has 3 S (2 at 2.29 and 1 at 2.33 Å) and 7 Cu at 2.63 to 2.90 Å. Cu2 has 4 S (1 at 2.23, 1 at 2.31 and 2 at 2.82 Å, the nearest two 121° apart) and 5 Cu (1 at 2.59, 2 at 2.60 and 2 at 2.63 Å) [CuS₄ tetrahedron, uneven bonds, angles 87 to 121°]. Cu3 has 3 S (1 at 2.26 and 2 at 2.35 Å) and 6 Cu at 2.59 to 2.90 Å [1 more S at 3.01 Å]. S1 has 6 Cu (4 at 2.23 to 2.35 and 2 at 2.82 Å) and 3 K (2 at 3.23 and 1 at 3.40 Å). S2 has 4 Cu (1 at 2.26, 2 at 2.29 and 1 at 2.31 Å) and 4 K (2 at 3.16 and 2 at 3.33 Å) [SCu₄K₄ square antiprism]. The shortest K–Cu distance is 3.46 Å and K–K 3.69 Å.", "Formation energy: −0.624 eV per atom, from bcc K (space group Im-3m), fcc Cu (space group Fm-3m) and orthorhombic S₈ (space group Fddd).", "Magnetism: no moments. No lower state with moments came from a search in r²SCAN, or from a start with high spins in HSEsol.", "r²SCAN had relaxed the crystal to 17.76 Å³ per atom.", "Band gap (HSEsol): 1.50 eV, indirect, from the zone-boundary point k = (1, 0, −0.5) to Γ. The least direct gap is 1.56 eV, at Γ. On this structure r²SCAN's gap is 0.81 eV, and its least direct gap is 0.85 eV. Here k is in the reciprocal axes of the conventional cell."]}, "run_times": {"this_calculation": ["r²SCAN single point, 3 runs (12 atoms): from 7 s (48 k-points) to 28 s (200 k-points) on 4 vCPUs (AMD EPYC), summing to 55 s.", "r²SCAN single point, 2 runs (12 atoms): 7 s (240 k-points) and 13 s (288 k-points) on 16 vCPUs (AMD EPYC).", "r²SCAN relaxation (12 atoms, 96 k-points, 5 steps): 6 s on 16 vCPUs (AMD EPYC).", "HSEsol single point, 4 runs (12 atoms, 48 k-points): from 60 s to 3.2 min on 16 vCPUs, summing to 9.0 min.", "PBEsol+U single point (12 atoms, 16 k-points, spin-polarised): 8 s on 4 vCPUs (AMD EPYC).", "HSEsol relaxation (12 atoms, 48 k-points, 6 steps): 4.7 min on 16 vCPUs (AMD EPYC).", "r²SCAN single point with band energies (12 atoms, 108 k-points, bands at 180 k-points): 17 s on 16 vCPUs (Intel Xeon).", "r²SCAN single point with band energies (12 atoms, 108 k-points, bands at 20 k-points): 12 s on 4 vCPUs (AMD EPYC).", "HSEsol single point with band energies (12 atoms, 80 k-points, bands at 2 k-points): 1.7 min on 16 vCPUs (AMD EPYC).", "Together these used 4.4 vCPU-hours."]}}